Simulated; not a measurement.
{"formula": "Bi2GeSe4", "space_group": "R-3m", "property": "relaxed structure and formation energy", "method": {"name": "r²SCAN+rVV10", "program": "dft", "known_error": "On layered crystals in our tests, it missed measured formation enthalpies by 0.08 eV per atom and volumes by 1.9% on average. Its competing phases and elements may have used any of our builds. Put on one zero, their energies agreed within 0.13 meV per atom in nine of ten, but about one magnetic run in fifty ended in another state."}, "notes": ["The values with spin–orbit coupling rest on a further run, with no atom moved. All the others leave it out. In our tests on four compounds of Pb, formation energies lay 0.12 eV per atom below measured enthalpies on average without the coupling, and 0.03 below with it.", "The hull is built from a list of measured and predicted phases of these elements, in the same method. Most of those were relaxed by a learned potential and then loosely by DFT, which in a few left the potential's cell as it was.", "Without spin–orbit coupling, which lowers free atoms of Tl, Pb, Bi and Po, the cohesive energy is too high.", "A label such as Se1 counts that element's sites, in the structure's order.", "The formation energy is relative to rhombohedral Bi, diamond Ge and trigonal Se.", "Our list of phases has no other structure of this formula, so none was compared.", "Its two gaps alone don't show whether spin–orbit coupling has inverted the bands.", "Without spin–orbit coupling, the gap in r²SCAN+rVV10 of a compound of Pb, Bi or Po can be far wider than the real one, as it is in PbTe and Bi₂Te₃.", "With spin–orbit coupling a gap in r²SCAN+rVV10 is usually too narrow, unless the bands are inverted, so it needn't be nearer the real one than the gap without."], "caution": "Some of these results are doubtful; see the notes after them.", "structure": {"cell": {"a": 4.092, "c": 39.115}, "sites": [["Bi", "6c", 0, 0, 0.4237], ["Ge", "3a", 0, 0, 0], ["Se", "6c", 0, 0, 0.1307], ["Se", "6c", 0, 0, 0.2935]], "relaxed_in": "r²SCAN+rVV10", "before_relaxation": {"source": "a calculated one from the Alexandria database", "space_group": "R-3m", "cell": {"a": 4.134, "c": 41.498}, "sites": [["Bi", "6c", 0, 0, 0.4194], ["Ge", "3a", 0, 0, 0], ["Se", "6c", 0, 0, 0.1244], ["Se", "6c", 0, 0, 0.2952]]}}, "values": {"formation_energy_eV_per_atom": -0.356, "energy_above_hull_meV_per_atom": 27, "cohesive_energy_eV_per_atom": 3.21, "band_gap_eV": 0.66, "gap_is_direct": true, "least_direct_gap_eV": 0.66, "density_g_per_cm3": 7.08, "volume_Å3_per_atom": 27.01, "magnetic_order": "none", "formation_energy_with_spin_orbit_eV_per_atom": -0.284, "band_gap_with_spin_orbit_eV": 0.2, "least_direct_gap_with_spin_orbit_eV": 0.2, "dimensions_of_bonding": 2, "is_polar": false, "nearest_neighbours_Å": {"Ge–Se": 2.83, "Bi–Se": 2.84}, "neighbours": {"Bi": "6 Se (3 at 2.84 and 3 at 3.08 Å) [BiSe₆ octahedron, angles 83 to 92°]", "Ge": "6 Se at 2.83 Å [GeSe₆ octahedron]", "Se1": "3 Bi at 2.84 Å", "Se2": "3 Ge at 2.83 Å and 3 Bi at 3.08 Å"}, "lowest_mixture_of_other_formulas": [{"formula": "Bi2Se3", "space_group": "R-3m", "share_of_atoms": 0.714, "formation_energy_eV_per_atom": -0.439, "structure_is_from": "the Materials Project"}, {"formula": "GeSe", "space_group": "R-3m", "share_of_atoms": 0.286, "formation_energy_eV_per_atom": -0.242, "structure_is_from": "Alexandria"}], "energy_above_that_mixture_meV_per_atom": 27}, "notes_on_the_results": {"notes": ["DFT reaches this structure both by itself and after a learned potential has taken the relaxation's first steps. No distortion of lower symmetry was looked for, except any that an order of spins or orbitals brings, so the crystal may be unstable against one.", "With a gap as narrow as this crystal's, r²SCAN+rVV10 can put the wrong valley lowest, as it does in Ge.", "Through its 6 Se, Bi shares edges with 6 Bi and 3 Ge, and corners with 3 Ge. Through its 6 Se, Ge shares edges with 6 Bi and 6 Ge, and corners with 6 Bi.", "The strongest bonds, judged by their lengths, form layers, and the shortest contact between those is Se–Se at 3.67 Å.", "The GeSe in the mixture lies 29 meV per atom below a measured form, which is in space group Pnma (COD 1528768).", "The relaxed crystal is itself among the listed phases, one built by analogy with a form of PbBi₂Se₄.", "No moments survive from a start with parallel spins.", "The band gap is direct, at the zone-boundary point k = (0, 0, 1.5). Here k is in the reciprocal axes of the conventional cell."]}, "run_times": {"relaxation_and_ground_state": ["The learned potential PET-MAD, first guess at the structure, which DFT may not use (7 atoms): 18 s on 4 vCPUs (AMD EPYC).", "r²SCAN+rVV10 single point, 3 runs (7 atoms): from 5 s (100 k-points) to 9 s (64 k-points, spin-polarised) on 4 vCPUs (AMD EPYC), summing to 23 s.", "r²SCAN+rVV10 relaxation, 3 runs (7 atoms): from 6 s (49 k-points, 6 steps) to 15 s (98 k-points, 7 steps) on 4 vCPUs (AMD EPYC), summing to 29 s.", "r²SCAN+rVV10 relaxation (7 atoms, 256 k-points, 6 steps): 6 s on 16 vCPUs (AMD EPYC).", "r²SCAN+rVV10 single point with band energies, 2 runs (7 atoms, 128 k-points): 6 s (bands at 12 k-points) and 14 s (bands at 89 k-points) on 4 vCPUs (AMD EPYC).", "r²SCAN+rVV10+SOC single point with band energies, 2 runs (7 atoms, 100 k-points): 8 s (bands at 7 k-points) and 10 s (with a search for the band edges over many further k-points) on 16 vCPUs (AMD EPYC).", "Together these used 12 vCPU-minutes."]}}